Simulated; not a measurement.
{"formula": "RbMnBr4", "space_group": "C2/c", "property": "band gap", "method": {"name": "HSE06, without phonons or spin–orbit coupling", "program": "dft", "known_error": "We have no test on such magnets, and in our tests on 44 magnetic insulators of 3d metals HSE06 missed the measured gap by 0.7 eV on average."}, "notes": ["The least direct gap is taken within one spin.", "HSE06's band edges were sought on its k-mesh, at points where the ground state's bands lie at or near their edges, and where its own levels pointed to a narrower gap. So a place that symmetry doesn't fix is usually taken from those bands, and is only rough.", "HSE06 can hold up moments and open a false gap in a compound that is really a metal, as many with one d electron or a mixed valence are.", "Coordinates of k are in the reciprocal axes of the conventional cell.", "The remaining notes are on the crystal's structure and ground state.", "r²SCAN+U+rVV10 can choose the wrong magnetic order, or give one to a crystal that really has none."], "caution": "The crystal's structure or ground state is in some doubt; see the notes after the results.", "values": {"band_gap_eV": 0.73, "gap_type": "indirect", "valence_top_at": "zone-boundary point k = (1, 0, 0)", "conduction_bottom_at": "near k = (0.12, 0, −0.4)", "least_direct_gap_eV": 1.03, "least_direct_gap_at": "near k = (0.22, 0.18, 0.08)", "sizes_of_the_largest_moments_within_atomic_spheres_μB": {"Mn": 3.98}}, "structure": {"cell": {"a": 15.506, "b": 6.658, "c": 7.287, "beta": 108.21}, "sites": [["Rb", "4e", 0, 0.1514, 0.25], ["Mn", "4c", 0.25, 0.25, 0], ["Br", "8f", 0.0976, 0.3822, 0.9463], ["Br", "8f", 0.1922, -0.0809, 0.1717]], "relaxed_in": "r²SCAN+U+rVV10 (U = 1.7 eV on Mn)", "starting_structure": "a calculated one from the Alexandria database"}, "ground_state": {"method": "r²SCAN+U+rVV10", "program": "dft", "energy_above_hull_meV_per_atom": 75, "band_gap_eV": 0.05, "magnetic_order": "ferromagnetic"}, "notes_on_the_results": {"notes": ["Both edges belong to the majority spin.", "The remaining notes are on the crystal's structure and ground state.", "The crystal's relaxation moved far from the starting structure.", "The gap depends on the magnetic order: on the k-points of the final runs in r²SCAN+U+rVV10, an order with opposed spins at +7.0 meV per Mn has a gap of about 0.4 eV, where the given order has none."]}, "run_times": {"this_property": ["HSE06 single point with band energies, 4 runs (12 atoms, 30 k-points, spin-polarised): from 51 s (bands at 8 k-points) to 1.7 min (bands at 16 k-points) on 16 vCPUs (Intel Xeon), summing to 5.0 min.", "PBEsol+U single point, 2 runs (12 atoms, 9 k-points, spin-polarised): 10 s each on 4 vCPUs (Intel Xeon).", "PBEsol+U search for the lowest filling of the orbitals (12 atoms, 9 k-points, spin-polarised, light settings): 10 s on 4 vCPUs (Intel Xeon).", "Together these used 82 vCPU-minutes."]}}